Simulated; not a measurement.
{"formula": "CaY2ZrO6", "space_group": "R3", "property": "surface energy and band edges", "of": {"face": "(1 0 -1 4)", "terminations": ["O, with 2 O at 0.83 Å beneath it as cut", "O, with O at 0.69 Å and O at 0.81 Å beneath it as cut"]}, "method": {"name": "r²SCAN on a slab", "program": "dft"}, "notes": ["The cut parts a slightly buckled plane of atoms, and a face that ends in the whole plane can have very different values.", "The cut breaks 8.5 Y–O (2.27 to 2.37 Å), 6.4 Ca–O (2.29 to 2.46 Å) and 2.1 Zr–O (2.17 Å) bonds per nm², for the two new faces together.", "The slab's two sides differ, so its energy and stress are their means, and any pair of numbers is in the order of the terminations.", "The slab is bare and stoichiometric. A learned potential (PET-OMat) chose its cut.", "The remaining notes are on the crystal's structure and ground state.", "The gap in r²SCAN is typically 20 to 30% too narrow, by our tests."], "caution": "Some of these results are doubtful; see the notes after them.", "structure": {"cell": {"a": 5.707, "c": 14.949}, "sites": [["Ca", "3a", 0, 0, 0], ["Y", "3a", 0, 0, 0.2188], ["Y", "3a", 0, 0, 0.7207], ["Zr", "3a", 0, 0, 0.5086], ["O", "9b", 0.01, 0.3697, 0.7807], ["O", "9b", 0.0586, 0.6748, 0.2741]], "relaxed_in": "r²SCAN", "starting_structure": "a calculated one from the Alexandria database", "slab": {"atoms": 60, "thickness_A": 17.9, "surface_cell": {"a": 5.71, "b": 8.26, "gamma": 90.0}}}, "values": {"mean_surface_energy_J_per_m2": null, "ionisation_energy_eV": null, "electron_affinity_eV": null}, "ground_state": {"method": "r²SCAN", "program": "dft", "energy_above_hull_meV_per_atom": 43, "magnetic_order": "none"}, "notes_on_the_results": {"notes": ["As cut, the slab has an electric field inside, from a polar cut or from charge that passes between its sides, and it wasn't relaxed. Another termination of this face needn't have one. Such a field tilts a slab's levels, and makes its energy depend on its thickness. So its figures are unreliable, and none is given as a value."], "on_the_method": {"known_error": "None applies, since it gives no value."}}, "run_times": {"this_property": ["The learned potential PET-OMat, first guess at the structure, which DFT may not use (10 atoms): 9 s on 4 vCPUs (AMD EPYC).", "The learned potential PET-OMat, screening and relaxations of candidate slabs, 6 runs (at most 128 atoms): from 69 s (1 face) to 8.4 min (14 faces) on 16 vCPUs, summing to 18 min.", "r²SCAN single point, 17 runs: from 23 s (40 atoms, 12 k-points, cell with vacuum) to 4.7 min (90 atoms, 50 k-points, cell with vacuum) on 16 vCPUs, summing to 23 min.", "r²SCAN single point, 6 runs (10 atoms): from 16 s (80 k-points) to 23 s (108 k-points) on 4 vCPUs (Intel Xeon), summing to 2.0 min.", "r²SCAN relaxation in a fixed cell, 2 runs (6 k-points, cell with vacuum): 35 s (40 atoms, 6 steps) and 44 s (60 atoms, 7 steps) on 16 vCPUs (Intel Xeon).", "r²SCAN single point with band energies (60 atoms, 12 k-points, bands at 29 k-points, cell with vacuum): 41 s on 16 vCPUs (AMD EPYC).", "r²SCAN single point with band energies, 2 runs (10 atoms, bands at 1 k-point): 8 s (50 k-points) and 9 s (4×4×4 k-mesh) on 4 vCPUs (Intel Xeon).", "HSE06 single point with band energies (10 atoms, 50 k-points, bands at 6 k-points): 23 s on 16 vCPUs (Intel Xeon).", "HSE06 single point (40 atoms, 6 k-points, cell with vacuum): 38 s on 16 vCPUs (AMD EPYC).", "Together these used 12 vCPU-hours.", "These runs were for 7 cuts of its faces together."]}}